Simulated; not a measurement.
{"material": "amorphous Si₇₇B₂₃ oxide", "family": "silicate glasses and oxynitrides", "design": {"base": "Si", "second": "B", "second_percent": 23, "third": null, "third_percent": 0, "fourth": null, "fourth_percent": 0, "nitrogen": 0}, "nominal_atomic_percent": {"B": 7.97, "O": 65.34, "Si": 26.69}, "method": "One cell of this glass, which learned potentials quenched from the melt and DFT then relaxed. One cell's values scatter about the glass's. Springs kept the hot anions from pairing. So fast a quench leaves more disorder than a real glass has, and the composition may really crystallise or unmix. VASP then calculated the cells in r²SCAN+rVV10 at one k-point, without spin. A cell counts as relaxed if no force is over 0.15 eV/Å. A learned potential proposes how the ions follow a strain or a field, and directions in which it slides are pinned. That can leave one cell's modulus a fifth too high. The moduli are Voigt's averages, an upper bound. Neighbours are counted within 1.32 times the cation's usual distance to its three nearest anions, and their means are over the cations. The mean bond length averages each kind of bond's median. The formation energy is from the elements' crystals and molecules, whose runs had their own cutoff and k-meshes, with no correction. The electrons' responses are plain r²SCAN's. The spectrum is of independent electrons on a finer mesh, with the empty bands raised by HSE06's shift. Tauc's line is fitted where α is 30,000 to 200,000 per cm, and no gap is given where it ends well below the cells' lowest transitions. The index is at 633 nm, from ε∞ in a finite field, with that spectrum's dispersion.", "check_against_measurements": {"summary": "Against measurements on dense films and bulk glasses of oxides and oxynitrides, this method's mean error, and its root-mean-square error in a change, were: density 1% low and 5% (45 cases); Young's modulus 18% low and 21% (29 cases); index 1% high and 3% (34 cases); dielectric constant κ 3% low and 37% (76 cases); Tauc gap 13% low and 23% (31 cases, and 1 with no value). Over amorphous materials of all sorts, they were 1% high and 2% for 50 bond lengths, and 1% high and 13% for 53 coordination numbers. No formation energy or thermal conductivity was compared.", "properties": {"density": {"bar": "met", "least_change_taken_as_resolved": "12%"}, "Young's modulus": {"bar": "missed, with an error in a change of 21% (23% among films), against a bar of 11% and 64% for predicting no change", "least_change_taken_as_resolved": "26%"}, "refractive index": {"bar": "missed, with an error in a change of 4.1% among films, against a bar of 3.5% and 19% for predicting no change", "least_change_taken_as_resolved": "7%"}, "dielectric constant κ": {"bar": "missed, with an error in a change of 37% (45% among films), against a bar of 15% and 90% for predicting no change", "least_change_taken_as_resolved": "45%"}, "Tauc gap": {"bar": "missed, with an error in a change of 23%, against a bar of 9% and 39% for predicting no change", "least_change_taken_as_resolved": "26%"}, "mean bond length": {"bar": "missed, with an error in a change of 2.7% among films, against a bar of 2% and 22% for predicting no change", "least_change_taken_as_resolved": "4%"}, "mean coordination number": {"bar": "missed, with an error in a change of 13% (15% among films), against a bar of 10% and 69% for predicting no change", "least_change_taken_as_resolved": "17%"}}}, "caution": "Some of these results are doubtful; see the notes after them.", "atoms_in_the_cell": {"B": 8, "O": 66, "Si": 27}, "density_g_per_cm3": 2.16, "youngs_modulus_gpa": 45.839, "mean_coordination": 3.771, "mean_bond_length_angstrom": 1.573, "formation_energy_ev_per_atom": -2.87, "bulk_modulus_gpa": 31.873, "shear_modulus_gpa": 18.186, "failures": [], "structure_from_the_learned_potential": {"cubic_cell_side_angstrom": 11.364, "positions_angstrom": {"B": [[6.559, 2.655, 3.987], [8.15, 5.473, 7.655], [10.977, 2.063, 9.667], [4.216, 3.546, 4.246], [2.936, 6.001, 9.636], [3.291, 10.907, 4.638], [10.835, 5.413, 10.069], [5.498, 10.156, 4.526]], "O": [[3.327, 9.312, 10.34], [10.96, 4.852, 8.83], [0.518, 6.484, 6.765], [0.885, 1.529, 3.379], [5.732, 4.64, 9.8], [1.694, 6.579, 9.698], [3.387, 6.398, 2.333], [11.252, 3.507, 2.076], [11.085, 4.712, 11.211], [0.699, 1.697, 10.468], [3.184, 4.737, 9.121], [8.383, 0.114, 6.068], [5.497, 8.892, 9.488], [7.469, 3.523, 4.576], [11.205, 2.193, 8.346], [8.983, 2.933, 6.914], [4.167, 9.852, 4.555], [4.876, 2.499, 8.56], [2.468, 11.087, 5.702], [10.547, 10.503, 4.861], [3.965, 2.944, 10.866], [5.216, 2.642, 4.256], [2.103, 4.342, 0.73], [0.765, 6.032, 2.119], [5.127, 8.043, 0.664], [6.938, 1.673, 3.146], [7.019, 1.735, 9.915], [10.529, 6.738, 10.17], [2.925, 3.075, 4.16], [3.786, 9.993, 7.737], [4.574, 4.176, 1.687], [4.007, 6.688, 10.12], [1.337, 10.715, 0.789], [6.372, 0.172, 7.932], [5.924, 11.151, 5.361], [10.976, 9.475, 2.428], [0.254, 8.673, 8.892], [1.932, 6.79, 4.469], [8.151, 1.739, 0.873], [9.546, 1.724, 3.16], [10.814, 0.963, 1.18], [8.034, 3.99, 10.854], [1.833, 8.669, 6.406], [7.948, 5.819, 8.951], [4.509, 4.89, 4.181], [8.143, 10.897, 2.328], [0.649, 8.325, 0.162], [1.372, 10.806, 8.047], [7.194, 4.741, 6.975], [10.969, 10.831, 10.163], [8.843, 8.828, 3.813], [6.633, 2.107, 6.434], [7.059, 6.387, 11.328], [10.781, 1.32, 6.014], [3.27, 0.42, 3.612], [6.305, 9.483, 3.679], [2.895, 2.076, 1.73], [11.129, 8.025, 4.752], [4.737, 0.172, 9.793], [7.513, 8.379, 1.646], [9.69, 2.13, 10.137], [11.253, 3.997, 6.435], [10.22, 10.533, 7.573], [1.934, 8.478, 2.387], [6.013, 6.286, 2.402], [9.323, 5.806, 7.018]], "Si": [[6.457, 7.264, 1.176], [8.231, 2.385, 10.777], [1.961, 6.91, 2.845], [11.357, 10.249, 8.69], [10.402, 9.199, 3.929], [10.866, 5.348, 7.268], [9.987, 11.282, 6.141], [0.596, 4.675, 1.211], [3.379, 3.379, 0.921], [4.485, 8.154, 10.57], [0.896, 9.276, 1.438], [4.43, 3.735, 9.535], [7.694, 9.433, 2.858], [10.571, 2.618, 6.926], [4.646, 5.475, 2.672], [2.479, 1.775, 3.269], [0.336, 0.358, 11.341], [7.165, 5.208, 10.238], [4.351, 10.064, 9.249], [5.761, 1.2, 9.053], [7.599, 3.379, 6.197], [2.361, 10.094, 6.976], [8.243, 1.146, 2.36], [0.504, 7.639, 10.09], [1.029, 7.505, 5.616], [10.989, 1.951, 2.456], [6.866, 0.507, 6.435]]}}, "structure_relaxed_by_dft": {"cubic_cell_side_angstrom": 11.347, "positions_angstrom": {"B": [[6.54, 2.645, 3.982], [8.139, 5.472, 7.637], [10.968, 2.066, 9.651], [4.2, 3.543, 4.248], [2.92, 5.982, 9.634], [3.282, 10.887, 4.631], [10.808, 5.399, 10.062], [5.483, 10.128, 4.51]], "O": [[3.305, 9.296, 10.331], [10.93, 4.843, 8.818], [0.525, 6.479, 6.762], [0.881, 1.502, 3.379], [5.724, 4.634, 9.76], [1.68, 6.569, 9.664], [3.388, 6.388, 2.322], [11.248, 3.495, 2.085], [11.065, 4.701, 11.204], [0.708, 1.701, 10.458], [3.178, 4.73, 9.096], [8.37, 0.116, 6.031], [5.473, 8.853, 9.48], [7.451, 3.52, 4.563], [11.193, 2.184, 8.328], [8.979, 2.937, 6.898], [4.15, 9.821, 4.551], [4.868, 2.486, 8.534], [2.465, 11.084, 5.701], [10.538, 10.485, 4.839], [3.975, 2.942, 10.848], [5.197, 2.633, 4.252], [2.105, 4.34, 0.726], [0.768, 6.026, 2.128], [5.116, 8.058, 0.687], [6.919, 1.662, 3.14], [7.017, 1.736, 9.891], [10.502, 6.726, 10.167], [2.905, 3.075, 4.159], [3.786, 9.98, 7.728], [4.575, 4.168, 1.691], [3.974, 6.658, 10.181], [1.344, 10.706, 0.793], [6.375, 0.163, 7.915], [5.907, 11.124, 5.345], [10.952, 9.45, 2.413], [0.229, 8.659, 8.873], [1.949, 6.783, 4.471], [8.142, 1.743, 0.871], [9.525, 1.721, 3.165], [10.79, 0.96, 1.18], [8.019, 3.994, 10.837], [1.825, 8.668, 6.404], [7.938, 5.824, 8.934], [4.504, 4.887, 4.18], [8.145, 10.876, 2.325], [0.663, 8.311, 0.157], [1.374, 10.793, 8.056], [7.182, 4.736, 6.959], [10.947, 10.827, 10.147], [8.827, 8.804, 3.814], [6.628, 2.102, 6.42], [7.02, 6.383, 11.304], [10.772, 1.324, 5.985], [3.273, 0.419, 3.606], [6.295, 9.462, 3.658], [2.882, 2.076, 1.727], [11.123, 8.008, 4.739], [4.745, 0.162, 9.784], [7.521, 8.368, 1.629], [9.682, 2.14, 10.122], [11.251, 3.996, 6.417], [10.206, 10.531, 7.55], [1.935, 8.472, 2.392], [6.015, 6.284, 2.408], [9.313, 5.803, 6.997]], "Si": [[6.445, 7.262, 1.178], [8.224, 2.39, 10.757], [1.968, 6.903, 2.847], [11.33, 10.238, 8.676], [10.388, 9.176, 3.918], [10.853, 5.342, 7.255], [9.973, 11.271, 6.113], [0.598, 4.667, 1.218], [3.381, 3.374, 0.918], [4.461, 8.134, 10.578], [0.9, 9.263, 1.432], [4.424, 3.725, 9.504], [7.688, 9.414, 2.85], [10.569, 2.616, 6.906], [4.647, 5.469, 2.674], [2.472, 1.769, 3.267], [0.337, 0.362, 11.326], [7.15, 5.209, 10.213], [4.341, 10.04, 9.244], [5.761, 1.193, 9.032], [7.592, 3.377, 6.182], [2.358, 10.09, 6.975], [8.225, 1.144, 2.356], [0.494, 7.627, 10.069], [1.037, 7.494, 5.614], [10.97, 1.942, 2.463], [6.853, 0.5, 6.41]]}}, "notes_on_the_results": {"known_limit": "Over the 6 cells of amorphous Si₇₇B₂₃ oxide, 3 of the 48 B atoms have only two neighbours. The learned potential's fast quench often leaves such atoms, so boron's coordination here, and the properties that depend on it, needn't be a real glass's."}, "run_times": ["melt and quench on the learned potential PET-MAD-S 1.6 (with VASP's single points, to correct its pressure), 5 runs (101 atoms): 4,156 to 7,493 s each on 4 vCPUs (AMD EPYC, Intel Xeon).", "r²SCAN+rVV10 relaxation in VASP, 6 runs (98 to 101 atoms): 208 to 460 s each on 16 vCPUs (AMD EPYC, Intel Xeon).", "r²SCAN response to a field in VASP, 4 runs (101 atoms): 721 to 2,018 s each on 16 vCPUs (AMD EPYC, Intel Xeon).", "r²SCAN response to a field in VASP (again, by damped steps, as the Born charges had missed their sum rule), 3 runs (101 atoms): 1,716 to 2,259 s each on 16 vCPUs (AMD EPYC).", "r²SCAN+rVV10 force constants in VASP, 4 runs (101 atoms): 496 to 609 s each on 16 vCPUs (AMD EPYC).", "r²SCAN+rVV10 elastic constants in VASP, 6 runs (98 to 101 atoms): 674 to 1,132 s each on 16 vCPUs (AMD EPYC, Intel Xeon).", "HSE06 levels in VASP, 4 runs (101 atoms): 117 to 190 s each on 16 vCPUs (AMD EPYC, Intel Xeon).", "r²SCAN optical spectrum in VASP, 4 runs (101 atoms): 394 to 609 s each on 16 vCPUs (AMD EPYC).", "melt and quench on the learned potential PET-MAD-S 1.6 (98 atoms): 6,412 s on 4 vCPUs (AMD EPYC)."]}